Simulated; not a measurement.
{"formula": "MgTiSiO5", "space_group": "Cc", "property": "infrared spectrum", "method": {"name": "r²SCAN, from the harmonic vibrations at Γ and the Born charges", "program": "dft", "known_error": "In our tests of r²SCAN on 200 measured infrared and Raman lines of 41 crystals, half of the frequencies were within 1.6% and nine in ten within 7%, soft ones worst, but no intensity was compared with a measurement."}, "notes": ["By symmetry, the optical modes are 22A′ + 23A″, seen in both Raman and infrared spectra.", "Only a few kinds of bond are examined in naming a mode's motion, so it may also stretch others.", "The lines are at their harmonic, transverse frequencies. Stability away from Γ wasn't calculated. Intensities are areas, averaged over directions and for a mole of the formula as it's written. A relative one has the largest as 100. Brackets give the direction of the field that is absorbed. Only the main shares of the kinetic energy are given.", "The remaining notes are on the crystal's structure and ground state.", "In a wide-gap oxide of Ti, V, Nb, Ta, Mo or W, the gap in r²SCAN is typically 0 to 15% below the measured edge of absorption, by our tests."], "caution": "Some of these results are doubtful; see the notes after them.", "values": {"infrared_active_lines": 45, "strongest_line_cm-1": 863, "its_intensity_km_per_mol": 1261, "total_intensity_km_per_mol": 10511, "highest_polar_longitudinal_frequency_cm-1": 1048, "lines": [{"frequency_cm-1": 86, "symmetry": "A″ (∥ b)", "relative_intensity": 0, "raman_active": true, "kinetic_energy": "O 80%", "motion": "turns SiO₄ groups"}, {"frequency_cm-1": 101, "symmetry": "A′ (⊥ b)", "relative_intensity": 98, "raman_active": true, "kinetic_energy": "Ti 58%, O 34%", "motion": "stretches Ti–O"}, {"frequency_cm-1": 136, "symmetry": "A″ (∥ b)", "relative_intensity": 0, "raman_active": true, "kinetic_energy": "O 69%, Mg 17%"}, {"frequency_cm-1": 154, "symmetry": "A′ (⊥ b)", "relative_intensity": 25, "raman_active": true, "kinetic_energy": "O 38%, Ti 38%, Mg 19%"}, {"frequency_cm-1": 163, "symmetry": "A′ (⊥ b)", "relative_intensity": 2, "raman_active": true, "kinetic_energy": "O 65%, Ti 18%"}, {"frequency_cm-1": 193, "symmetry": "A′ (⊥ b)", "relative_intensity": 28, "raman_active": true, "kinetic_energy": "Mg 80%"}, {"frequency_cm-1": 193, "symmetry": "A″ (∥ b)", "relative_intensity": 2, "raman_active": true, "kinetic_energy": "O 66%, Si 15%"}, {"frequency_cm-1": 214, "symmetry": "A′ (⊥ b)", "relative_intensity": 19, "raman_active": true, "kinetic_energy": "O 56%, Mg 26%, Ti 16%"}, {"frequency_cm-1": 216, "symmetry": "A″ (∥ b)", "relative_intensity": 2, "raman_active": true, "kinetic_energy": "Mg 71%, O 16%"}, {"frequency_cm-1": 231, "symmetry": "A″ (∥ b)", "relative_intensity": 0, "raman_active": true, "kinetic_energy": "Mg 52%, O 32%"}, {"frequency_cm-1": 277, "symmetry": "A″ (∥ b)", "relative_intensity": 4, "raman_active": true, "kinetic_energy": "O 65%, Mg 19%"}, {"frequency_cm-1": 278, "symmetry": "A′ (⊥ b)", "relative_intensity": 15, "raman_active": true, "kinetic_energy": "O 84%"}, {"frequency_cm-1": 295, "symmetry": "A′ (⊥ b)", "relative_intensity": 40, "raman_active": true, "kinetic_energy": "O 54%, Ti 23%"}, {"frequency_cm-1": 300, "symmetry": "A″ (∥ b)", "relative_intensity": 5, "raman_active": true, "kinetic_energy": "O 58%, Ti 23%"}, {"frequency_cm-1": 309, "symmetry": "A″ (∥ b)", "relative_intensity": 3, "raman_active": true, "kinetic_energy": "O 64%, Ti 25%"}, {"frequency_cm-1": 325, "symmetry": "A′ (⊥ b)", "relative_intensity": 34, "raman_active": true, "kinetic_energy": "O 68%, Ti 18%"}, {"frequency_cm-1": 331, "symmetry": "A′ (⊥ b)", "relative_intensity": 22, "raman_active": true, "kinetic_energy": "O 74%, Ti 16%"}, {"frequency_cm-1": 339, "symmetry": "A″ (∥ b)", "relative_intensity": 10, "raman_active": true, "kinetic_energy": "O 67%"}, {"frequency_cm-1": 344, "symmetry": "A′ (⊥ b)", "relative_intensity": 7, "raman_active": true, "kinetic_energy": "O 65%, Mg 20%"}, {"frequency_cm-1": 352, "symmetry": "A″ (∥ b)", "relative_intensity": 3, "raman_active": true, "kinetic_energy": "O 52%, Ti 35%"}, {"frequency_cm-1": 368, "symmetry": "A′ (⊥ b)", "relative_intensity": 14, "raman_active": true, "kinetic_energy": "O 68%, Mg 23%"}, {"frequency_cm-1": 369, "symmetry": "A″ (∥ b)", "relative_intensity": 0, "raman_active": true, "kinetic_energy": "O 80%"}, {"frequency_cm-1": 389, "symmetry": "A″ (∥ b)", "relative_intensity": 47, "raman_active": true, "kinetic_energy": "O 62%, Ti 35%"}, {"frequency_cm-1": 402, "symmetry": "A′ (⊥ b)", "relative_intensity": 2, "raman_active": true, "kinetic_energy": "O 82%"}, {"frequency_cm-1": 440, "symmetry": "A′ (⊥ b)", "relative_intensity": 28, "raman_active": true, "kinetic_energy": "O 55%, Mg 28%"}, {"frequency_cm-1": 453, "symmetry": "A″ (∥ b)", "relative_intensity": 31, "raman_active": true, "kinetic_energy": "O 47%, Mg 41%"}, {"frequency_cm-1": 469, "symmetry": "A′ (⊥ b)", "relative_intensity": 61, "raman_active": true, "kinetic_energy": "O 95%", "motion": "stretches Ti–O"}, {"frequency_cm-1": 491, "symmetry": "A″ (∥ b)", "relative_intensity": 0, "raman_active": true, "kinetic_energy": "O 52%, Ti 24%, Si 17%", "motion": "bends SiO₄ groups"}, {"frequency_cm-1": 498, "symmetry": "A′ (⊥ b)", "relative_intensity": 2, "raman_active": true, "kinetic_energy": "O 54%, Si 26%", "motion": "bends SiO₄ groups"}, {"frequency_cm-1": 503, "symmetry": "A″ (∥ b)", "relative_intensity": 5, "raman_active": true, "kinetic_energy": "O 77%"}, {"frequency_cm-1": 539, "symmetry": "A′ (⊥ b)", "relative_intensity": 26, "raman_active": true, "kinetic_energy": "O 83%"}, {"frequency_cm-1": 559, "symmetry": "A″ (∥ b)", "relative_intensity": 2, "raman_active": true, "kinetic_energy": "O 67%", "motion": "bends SiO₄ groups"}, {"frequency_cm-1": 567, "symmetry": "A′ (⊥ b)", "relative_intensity": 16, "raman_active": true, "kinetic_energy": "O 63%, Si 21%", "motion": "stretches Ti–O"}, {"frequency_cm-1": 589, "symmetry": "A″ (∥ b)", "relative_intensity": 13, "raman_active": true, "kinetic_energy": "O 70%", "motion": "bends SiO₄ groups"}, {"frequency_cm-1": 601, "symmetry": "A″ (∥ b)", "relative_intensity": 0, "raman_active": true, "kinetic_energy": "O 62%, Si 24%", "motion": "bends SiO₄ groups"}, {"frequency_cm-1": 621, "symmetry": "A′ (⊥ b)", "relative_intensity": 4, "raman_active": true, "kinetic_energy": "O 76%, Si 20%", "motion": "bends SiO₄ groups"}, {"frequency_cm-1": 734, "symmetry": "A″ (∥ b)", "relative_intensity": 8, "raman_active": true, "kinetic_energy": "O 82%", "motion": "stretches Ti–O"}, {"frequency_cm-1": 863, "symmetry": "A′ (⊥ b)", "relative_intensity": 100, "raman_active": true, "kinetic_energy": "O 59%, Si 40%", "motion": "stretches Si–O antisymmetrically"}, {"frequency_cm-1": 876, "symmetry": "A″ (∥ b)", "relative_intensity": 3, "raman_active": true, "kinetic_energy": "O 64%, Si 36%", "motion": "stretches Si–O antisymmetrically"}, {"frequency_cm-1": 905, "symmetry": "A″ (∥ b)", "relative_intensity": 59, "raman_active": true, "kinetic_energy": "O 73%, Si 25%", "motion": "stretches Si–O"}, {"frequency_cm-1": 909, "symmetry": "A′ (⊥ b)", "relative_intensity": 37, "raman_active": true, "kinetic_energy": "O 69%, Si 31%", "motion": "stretches Si–O antisymmetrically"}, {"frequency_cm-1": 921, "symmetry": "A′ (⊥ b)", "relative_intensity": 20, "raman_active": true, "kinetic_energy": "O 68%, Si 31%", "motion": "stretches Si–O antisymmetrically"}, {"frequency_cm-1": 936, "symmetry": "A″ (∥ b)", "relative_intensity": 27, "raman_active": true, "kinetic_energy": "O 78%, Si 21%", "motion": "stretches Si–O"}, {"frequency_cm-1": 952, "symmetry": "A′ (⊥ b)", "relative_intensity": 5, "raman_active": true, "kinetic_energy": "O 85%", "motion": "stretches Si–O"}, {"frequency_cm-1": 1009, "symmetry": "A″ (∥ b)", "relative_intensity": 0, "raman_active": true, "kinetic_energy": "O 70%, Si 29%", "motion": "stretches Si–O antisymmetrically"}]}, "structure": {"cell": {"a": 6.817, "b": 8.139, "c": 7.076, "beta": 115.12}, "sites": [["Mg", "4a", 0, 0.1771, 0], ["Ti", "4a", 0.0668, 0.5108, 0.3018], ["Si", "4a", 0.0835, 0.1583, 0.5641], ["O", "4a", 0.0221, 0.2549, 0.7336], ["O", "4a", 0.0647, 0.4149, 0.0656], ["O", "4a", 0.1728, 0.2883, 0.4447], ["O", "4a", 0.2486, 0.0078, 0.681], ["O", "4a", 0.3795, 0.447, 0.901]], "relaxed_in": "r²SCAN", "starting_structure": "a calculated one from the Alexandria database"}, "ground_state": {"method": "r²SCAN", "program": "dft", "energy_above_hull_meV_per_atom": 62, "magnetic_order": "none"}, "notes_on_the_results": {"notes": ["The second strongest line, at 101 cm⁻¹, is 98% as strong as the strongest, so a small error could make them change places.", "The Born charges, as means over directions and each element's atoms, are 2.19 for Mg, 5.72 for Ti, 3.66 for Si and −2.31 for O. A line's dipole needn't follow from the mean Born charges, since their principal values run from 4.47 to 7.43 for Ti and from −5.63 to −1.15 for O.", "The remaining notes are on the crystal's structure and ground state.", "The crystal's relaxation moved far from the starting structure."]}, "run_times": {"this_property": ["r²SCAN DFPT Γ-point phonons, permittivity and Born charges with their ground state (16 atoms, 63 k-points, further k-points of its own for the field's response): 73 s on 16 vCPUs (Intel Xeon).", "r²SCAN DFPT Γ-point phonons with their ground state (16 atoms, 245 k-points): 88 s on 16 vCPUs (Intel Xeon).", "Together these used 43 vCPU-minutes."]}}